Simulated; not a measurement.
{"formula": "Cu2Mn3O8", "space_group": "C2/m", "property": "band gap", "method": {"name": "HSE06, without phonons or spin–orbit coupling", "program": "dft", "known_error": "In our tests on 44 magnetic insulators of 3d metals, HSE06 missed the measured gap, mostly an edge of absorption, by 0.7 eV on average, and was usually too wide."}, "notes": ["Whether the gap is direct is judged in the zone of the magnetic cell, which is twice as large as the crystal's primitive cell and folds its bands.", "Excitations within a partly filled d shell can absorb light far below this gap.", "The remaining notes are on the crystal's structure and ground state.", "r²SCAN binds monovalent Cu in oxides too weakly against divalent Cu and the metal, by about 0.1 eV for each Cu atom in our test against measurement. So it makes Cu₂O unstable against CuO and Cu, though the real one is stable.", "r²SCAN+U can choose the wrong magnetic order, or give one to a crystal that really has none."], "caution": "The crystal's structure or ground state is in some doubt; see the notes after the results.", "structure": {"cell": {"a": 9.599, "b": 5.636, "c": 4.934, "beta": 100.83}, "sites": [["Cu", "4i", 0.2825, 0, 0.9331], ["Mn", "2a", 0, 0, 0], ["Mn", "4h", 0, 0.258, 0.5], ["O", "4i", 0.1006, 0, 0.362], ["O", "4i", 0.3973, 0, 0.6155], ["O", "8j", 0.1193, 0.2283, 0.8639]], "relaxed_in": "r²SCAN+U (U = 1.7 eV on Mn)", "starting_structure": "a measured one from the Crystallography Open Database"}, "values": {"band_gap_eV": 2.87, "gap_type": "indirect", "least_direct_gap_eV": 3.02, "sizes_of_the_largest_moments_within_atomic_spheres_μB": {"Mn": 2.62, "Cu": 0.77}}, "ground_state": {"method": "r²SCAN+U", "program": "dft", "energy_above_hull_meV_per_atom": 12, "band_gap_eV": 0.77, "magnetic_order": "antiferromagnetic", "kind_of_order_is_decided_in_this_method": false}, "notes_on_the_results": {"notes": ["The remaining notes are on the crystal's structure and ground state.", "The magnetic order is undecided, since the states that were compared may fill their orbitals differently."]}, "run_times": {"this_property": ["HSE06 single point with band energies (26 atoms, 30 k-points, bands at 4 k-points, spin-polarised): 6.6 min on 16 vCPUs (Intel Xeon)."]}}